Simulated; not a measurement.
{"formula": "ZnInGaO4", "crystal": "ordered InGaZnO4", "space_group": "R3m", "property": "how much a point defect lowers the lattice thermal conductivity", "of": {"defect": "As between the atoms", "charge": 3, "unpaired_electrons": 0, "masses_amu": {"As": 74.9}, "1e20_per_cm3_as_percent_of_the_atoms": 0.12}, "series": ["Defects between the atoms in ordered InGaZnO4, at a charge of +3, as scatterers of heat", "As between the atoms in ordered InGaZnO4, at each charge, as a scatterer of heat", "As between the atoms in different crystals, at a charge of +3, as a scatterer of heat"], "method": {"programs": "VASP 6.6.1 for the forces, phono3py 4.13 for three-phonon scattering and the Boltzmann equation, FourPhonon 1.3 for four-phonon scattering, and our own scripts for the sum over the three lowest branches, isotope scattering (by Tamura's formula), relaxations, force constants and T-matrix", "steps": ["The defect's spin and starting structure were taken from a separate search of ours in VASP, among several structures. By that search's energies in r²SCAN, set against HSE06's band edges, this is its stable charge for Fermi levels from 1.84 to 2.38 eV above the valence-band top, in a gap of 3.03 eV.", "It was relaxed in r²SCAN in supercells of 63 and 175 sites, and from r²SCAN's structure in HSE06 and in PBEsol in 63, each at that method's own lattice constants, in a uniform background charge. Its distances and stretching constants are given for the large supercell in r²SCAN, and for the small one in the other two.", "In each of those, force constants were calculated for the guest and its first neighbours, and for any far-moved or spin-bearing atoms and their neighbours, by moves of ±0.02 Å, with symmetry used for equivalent atoms. HSE06 and PBEsol take the change from the small supercell to the large one from r²SCAN. Further out, to about 9 Å, the change in the force constants comes from the defect's strain and the pure crystal's third-order constants.", "Each phonon's rate of scattering is the T-matrix's, which holds to all orders for one defect in an endless crystal (after Mingo and others, 2010). It's averaged over the defect's orientations, multiplied by the concentration, and added to the phonon's other rates. A rate that is given for a frequency is a weighted mean over the phonons within about 12% of it, each scaled to it as the fourth power (or within about 20% and as the square, for the pure crystal's). So near a sharp resonance it can be far from the rate at that very frequency. Mass and bonds interfere, so their separate parts don't add up to the whole. A resonance here is a frequency at which one scattering channel's phase shift rises through an odd multiple of π/2, where that channel scatters as strongly as it can. It may be sharp or very broad, and is counted only if the shift goes on by at least 0.1π before it falls back. The shifts are found with the crystal's spectrum smoothed over about 0.2% of its highest frequency, so a resonance that needs a sharper feature of that spectrum, such as a flat band's edge, isn't counted. In 200 tests on coarser grids of frequencies and wavevectors, 96% gave the same result within 3%. In the others the lowest resonance moved by up to 60%, or was found on only one grid.", "The pure crystal was relaxed in each method, at 0 K and with no thermal expansion. HSE06's was relaxed in r²SCAN with the hybrid's change in the forces and stress added, as found in a supercell of 63 atoms.", "Its harmonic force constants come from moving each atom by ±0.02 Å, in r²SCAN in a supercell of 224 atoms. HSE06's and PBEsol's are those, plus the method's own difference from r²SCAN in 63 atoms. Each supercell has one k-point, away from Γ, and a cutoff of 420 eV. The dipoles' long-range part has VASP's Born charges in PBEsol, and the electronic permittivity in r²SCAN from our DFT code. It's multiplied by 1.07 in HSE06 and 0.89 in PBEsol, as fitted to their distant force constants.", "Its third- and fourth-order constants were fitted to the forces in small, randomly shaken supercells, in r²SCAN and in PBEsol. HSE06 has no fit of its own. It takes r²SCAN's, with the third order multiplied by 0.97, the ratio of the two methods' cubic forces in one shaken supercell.", "The conductivity is the lattice's alone, with three-phonon, four-phonon and natural isotope scattering, and is a mean over directions unless one is named. Relaxation times were summed over a mesh of 4,761 wavevectors, except in the three lowest branches, which our own script summed over 6,000 distinct ones that crowd towards Γ. There the three- and four-phonon rates are interpolated, with the three-phonon ones near Γ calculated on meshes two and four times as fine. For longer waves than were calculated, both are taken to fall as the square of the frequency. What the full solution of the Boltzmann equation adds to the relaxation times' result was taken from a mesh of 729 wavevectors, and the tunnelling between branches was added."], "known_error": "This method missed our pass mark against measurements at 300 K. For 11 impurities that give few free carriers, r²SCAN's added thermal resistivity is typically off by a factor of 1.6, either way, where the mark was 1.5. The worst three are off by 2.5 to 3, and the conductivity itself typically by 22%. Of 21 pairs of their samples that differ clearly, 15 are in the right order. A twelfth impurity gave no result. No oxide or interstitial is in that check. It's much worse for dopants that give free carriers. For five in Si, 3C-SiC and GaN, the measured added resistivity is typically four times r²SCAN's, and can be far more, probably because the carriers' own scattering is left out. So these values aren't those of a crystal with that many free carriers. The change in the force constants is cut off beyond the nearest atoms, in every method alike. Against r²SCAN's own forces for a frozen sound wave, on ten dopants, that put the bonds' part of the scattering off by about 10% in the middle of the acoustic band, and by a typical factor of 1.5 (2.7 at worst) at the lowest frequencies tested, either way. Against published calculations of 12 defects, r²SCAN's added resistivity is within 40% for nine. For three shallow dopants it's about two to four times smaller than theirs, which we haven't explained."}, "results": {"r²SCAN": {"mean_conductivity_at_300_K_without_free_carriers_W_per_m_K": {"pure": 24.6, "1e17 per cm³": 24.5, "1e18 per cm³": 23.9, "1e19 per cm³": 21.0, "1e20 per cm³": 12.7, "1e21 per cm³": 4.77}, "defects_per_cm3_that_lower_it_by": {"a tenth": 5.4e+18, "half": 1.1e+20}, "with_1e20_defects_per_cm3": {"fall_at_300_K_percent": 49, "added_thermal_resistivity_at_300_K_m_K_per_kW": 38, "conductivity_at_300_K_with_part_of_the_scattering_W_per_m_K": {"the change of the bonds alone, as if the guest had no mass": 12.5}, "other_conductivities_W_per_m_K": {"across c, at 300 K": {"pure": 27.8, "with_defects": 14.5}, "along c, at 300 K": {"pure": 18.2, "with_defects": 9.08}, "at 200 K": {"pure": 43.5, "with_defects": 17.4}, "at 400 K": {"pure": 17.2, "with_defects": 10.1}, "at 600 K": {"pure": 10.6, "with_defects": 7.24}, "with boundaries that limit free paths to 20 nm, at 300 K": {"pure": 5.76, "with_defects": 4.12}, "with boundaries that limit free paths to 100 nm, at 300 K": {"pure": 10.4, "with_defects": 6.08}, "with boundaries that limit free paths to 1000 nm, at 300 K": {"pure": 17.0, "with_defects": 8.4}}, "below_which_half_of_the_heat_is_carried_by_relaxation_times_at_300_K": {"frequency_THz": {"pure": 1.7}, "free_path_nm": {"pure": 180}}, "mean_scattering_rates_of_phonons_at_300_K_per_ns": {"0.5 THz": {"in_the_pure_crystal": 1.8}, "1 THz": {"in_the_pure_crystal": 8.0}, "1.5 THz": {"in_the_pure_crystal": 21}, "2 THz": {"in_the_pure_crystal": 37}, "4 THz": {"in_the_pure_crystal": 170}}}, "lowest_resonance": {"frequency_THz": 0.54}, "the_guest's_neighbours": [{"to": "3 O", "distance_Å": 1.82, "stretching_constant_eV_per_Å2": 13.2}, {"to": "3 Zn", "distance_Å": 2.54, "stretching_constant_eV_per_Å2": 5.1}], "principal_stiffnesses_against_moving_that_atom_alone_eV_per_Å2": {"As": [23.7, 23.7, 26.7]}}, "HSE06": {"no_result": "Set in the endless crystal, the defect's force constants in HSE06 leave one distortion unstable, though the supercell showed no clear instability. So it lies too near an instability for harmonic scattering rates."}, "PBEsol": {"mean_conductivity_at_300_K_without_free_carriers_W_per_m_K": {"pure": 23.3, "1e17 per cm³": 23.2, "1e18 per cm³": 22.7, "1e19 per cm³": 19.9, "1e20 per cm³": 12.2, "1e21 per cm³": 5.09}, "defects_per_cm3_that_lower_it_by": {"a tenth": 5.8e+18, "half": 1.2e+20}, "with_1e20_defects_per_cm3": {"fall_at_300_K_percent": 48, "added_thermal_resistivity_at_300_K_m_K_per_kW": 39, "conductivity_at_300_K_with_part_of_the_scattering_W_per_m_K": {"the change of the bonds alone, as if the guest had no mass": 12.2}, "other_conductivities_W_per_m_K": {"across c, at 300 K": {"pure": 26.2, "with_defects": 13.8}, "along c, at 300 K": {"pure": 17.5, "with_defects": 9.11}, "at 200 K": {"pure": 41.0, "with_defects": 17.1}, "at 400 K": {"pure": 16.3, "with_defects": 9.7}, "at 600 K": {"pure": 10.2, "with_defects": 6.97}, "with boundaries that limit free paths to 20 nm, at 300 K": {"pure": 5.48, "with_defects": 3.89}, "with boundaries that limit free paths to 100 nm, at 300 K": {"pure": 9.81, "with_defects": 5.66}, "with boundaries that limit free paths to 1000 nm, at 300 K": {"pure": 16.0, "with_defects": 7.74}}, "below_which_half_of_the_heat_is_carried_by_relaxation_times_at_300_K": {"frequency_THz": {"pure": 1.6}, "free_path_nm": {"pure": 190}}, "mean_scattering_rates_of_phonons_at_300_K_per_ns": {"0.5 THz": {"in_the_pure_crystal": 1.9}, "1 THz": {"in_the_pure_crystal": 8.4}, "1.5 THz": {"in_the_pure_crystal": 22}, "2 THz": {"in_the_pure_crystal": 40}, "4 THz": {"in_the_pure_crystal": 190}}}, "lowest_resonance": {"frequency_THz": 0.72}, "the_guest's_neighbours": [{"to": "3 O", "distance_Å": 1.86, "stretching_constant_eV_per_Å2": 10.2}, {"to": "3 Zn", "distance_Å": 2.5, "stretching_constant_eV_per_Å2": 5.8}, {"to": "1 O", "distance_Å": 2.59, "stretching_constant_eV_per_Å2": 0.3}], "principal_stiffnesses_against_moving_that_atom_alone_eV_per_Å2": {"As": [21.2, 21.2, 23.2]}}}, "structure": {"host": {"cell_in_Å": {"r²SCAN": {"a": 3.317, "c": 25.809}, "HSE06": {"a": 3.313, "c": 25.837}, "PBEsol": {"a": 3.317, "c": 25.791}}, "sites_in_r²SCAN": [["Zn", "3a", 0.0, 0.0, -0.0004], ["In", "3a", 0.0, 0.0, 0.2153], ["Ga", "3a", 0.0, 0.0, 0.4313], ["O", "3a", 0.0, 0.0, 0.0973], ["O", "3a", 0.0, 0.0, 0.3548], ["O", "3a", 0.0, 0.0, 0.507], ["O", "3a", 0.0, 0.0, 0.9232]], "starting_structure": "a calculated one from the Materials Project"}, "the_guest's_place_in_r²SCAN_as_fractions_of_the_cell": [0.334, 0.667, 0.288], "nearby_atoms_in_r²SCAN_in_Å_from_the_guest_with_x_along_a_and_y_in_the_plane_of_a_and_b": [["As", 0.0, 0.0, 0.0], ["O", 0.0, 1.61, -0.86], ["O", 1.39, -0.81, -0.85], ["O", -1.39, -0.81, -0.85], ["Zn", 0.0, 2.02, 1.54], ["Zn", 1.75, -1.01, 1.54], ["Zn", -1.75, -1.01, 1.54], ["O", 1.71, 0.98, 1.8], ["O", -1.71, 0.99, 1.8], ["O", 0.0, -1.97, 1.8], ["In", 1.75, 1.01, -2.24], ["In", -1.75, 1.01, -2.24], ["In", 0.0, -2.02, -2.24], ["O", 0.0, 0.0, -3.05]]}, "notes": {"on all the methods": ["These values are for this defect alone, spread at random, with no clusters or precipitates. The higher concentrations may be far more than the crystal can dissolve.", "A charged defect comes with free carriers or with other defects that balance its charge, and their own scattering is left out, as is any heat that carriers conduct. For a shallow dopant, the free carriers can scatter more than the dopant does.", "The charge's pull on the ions is included only within the supercell. In 16 tests in r²SCAN, carrying it on to 11 Å by Coulomb's law typically raised the added resistivity by about 10% (from −4 to +21%), so it's probably a little low here, unless other charges screen that pull. The rates at the lowest frequencies typically rose by half, and at most nearly threefold, while some others fell. In 56 more tests it moved the lowest resonance by over 10% in about a tenth, and at most by a factor of two.", "In r²SCAN the defect has less symmetry in the small supercell than in the large one. So where HSE06 and PBEsol split neighbours or stiffnesses that are alike in r²SCAN, that's probably their small supercell's doing.", "Spin–orbit coupling is left out.", "In r²SCAN, the added resistivity at 1e20 per cm³ changes by 0.45% without the finest mesh of wavevectors, by relaxation times.", "The real material's atoms are disordered, which scatters phonons strongly. This ordered model conducts much better, so a defect lowers its conductivity by a larger share.", "The pure crystal's own force constants and scattering rates were calculated once beforehand, in 1,491 core-hours, which the runs below leave out.", "VASP prints its BRMIX warning once in a charged cell's first, rough run, since that starts from neutral atoms' density. That one is harmless."], "on r²SCAN": ["An atom beside the defect is held so loosely that it would move by 0.30 Å (root mean square) along its softest direction at 300 K, against 0.09 Å in the pure crystal. Harmonic force constants describe that poorly, so these values are rough."], "on PBEsol": ["An atom beside the defect is held so loosely that it would move by 0.22 Å (root mean square) along its softest direction at 300 K, against 0.09 Å in the pure crystal. Harmonic force constants describe that poorly, so these values are rough."]}, "run_times": ["r²SCAN relaxation in VASP, 2 runs (64 atoms): 757 to 1,588 s each on 16 vCPUs (AMD EPYC, Intel Xeon).", "r²SCAN force constants in VASP, 3 runs (64 atoms): 2,279 to 3,874 s each on 16 vCPUs (AMD EPYC, Intel Xeon).", "the change in the force constants, and the supercell's stability, 4 runs: 2 to 3 s each on 4 vCPUs (AMD EPYC, Intel Xeon).", "r²SCAN relaxation in VASP, 3 runs (176 atoms): 1,054 to 1,898 s each on 32 vCPUs (AMD EPYC, Intel Xeon).", "r²SCAN force constants in VASP, 10 runs (176 atoms): 1,908 to 5,343 s each on 32 vCPUs (AMD EPYC, Intel Xeon).", "the T-matrix, and the Boltzmann equation in phono3py, 2 runs: 180 to 200 s each on 16 vCPUs (AMD EPYC, Intel Xeon).", "the scattering's phase shifts, for any resonances, 2 runs: 84 to 94 s each on 16 vCPUs (AMD EPYC).", "HSE06 relaxation in VASP (64 atoms): 1,780 s on 16 vCPUs (AMD EPYC).", "HSE06 force constants in VASP, 14 runs (64 atoms): 1,630 to 3,004 s each on 16 vCPUs (AMD EPYC, Intel Xeon).", "the T-matrix, and the Boltzmann equation in phono3py, with no result: 28 s on 16 vCPUs (Intel Xeon).", "PBEsol relaxation in VASP (64 atoms): 424 s on 16 vCPUs (Intel Xeon).", "PBEsol force constants in VASP (64 atoms): 3,939 s on 16 vCPUs (Intel Xeon)."]}